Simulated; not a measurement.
{"formula": "Cu2CrSe4", "space_group": "P-42m", "property": "band gap", "method": {"name": "HSE06, without phonons or spin–orbit coupling, but for the values that name the coupling", "program": "dft", "known_error": "In our tests on eight compounds of Cr, Fe, Co or Ni without moments, HSE06's gap was always wider than the measured one, by 0.5 to 2.3 eV, about as much as it lay above plain r²SCAN's."}, "notes": ["The change that spin–orbit coupling makes to the gap is from HSE06 made self-consistent with it."], "values": {"band_gap_eV": 0.82, "gap_type": "indirect", "valence_top_at": "M", "conduction_bottom_at": "X", "least_direct_gap_eV": 0.92, "least_direct_gap_at": "M", "band_gap_with_spin_orbit_eV": 0.83, "least_direct_gap_with_spin_orbit_eV": 0.93}, "structure": {"cell": {"a": 5.37, "c": 5.41}, "sites": [["Cu", "2e", 0.5, 0, 0], ["Cr", "1a", 0, 0, 0], ["Se", "4n", 0.2342, 0.2342, 0.258]], "relaxed_in": "r²SCAN+rVV10", "starting_structure": "a calculated one, made by putting other elements into a structure from the Materials Project or the Crystallography Open Database and relaxing it with the learned potential PET-OMat"}, "ground_state": {"method": "r²SCAN+rVV10", "program": "dft", "energy_above_hull_meV_per_atom": 152, "band_gap_eV": 0.19, "magnetic_order": "none"}, "notes_on_the_results": {"notes": ["The remaining notes are on the crystal's structure and ground state.", "Another structure of this formula, one built by analogy with a form of Cu₂WSe₄, in space group I-42m, lies 8 meV per atom below the crystal."]}, "run_times": {"this_property": ["HSE06 single point with band energies, 2 runs (7 atoms, 5×5×5 k-mesh, bands at 5 k-points): 36 to 49 s each on 16 vCPUs (AMD EPYC).", "HSE06 single point (7 atoms, 5×5×5 k-mesh): 38 s on 16 vCPUs (AMD EPYC).", "r²SCAN+SOC single point with band energies (7 atoms, 5×5×5 k-mesh, with a search for the band edges over many further k-points): 18 s on 16 vCPUs (AMD EPYC).", "HSE06+SOC single point with band energies, 2 runs (7 atoms, 5×5×5 k-mesh): 3.2 min (bands at 2 k-points) and 4.3 min (bands at 5 k-points) on 32 vCPUs (AMD EPYC).", "r²SCAN single point, 2 runs (7 atoms): 8 s (54 k-points) and 14 s (250 k-points) on 4 vCPUs (AMD EPYC).", "r²SCAN single point with band energies, 2 runs (7 atoms, 128 k-points): 13 s (bands at 13 k-points) and 28 s (bands at 99 k-points) on 4 vCPUs (AMD EPYC).", "Together these used 4.7 vCPU-hours."]}}